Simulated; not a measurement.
{"formula": "RbAu2PS4", "space_group": "I222", "property": "refractive index and optical absorption", "method": {"name": "r²SCAN+rVV10 by independent particles, moved to HSE06's gap, without excitons, local fields, phonons or spin–orbit coupling", "program": "dft", "known_error": "In our tests on 54 crystals with direct gaps over 1.2 eV, it missed the refractive index measured below the gap by 3% on average, while Abbe numbers were about a quarter too high, and absorption near the edge was often only half the measured."}, "notes": ["Local fields, which are strong in a molecule or a molecular ion, would lower the index most along its bonds, and can halve the birefringence. If p, d or f levels of Au form a band edge, spin–orbit coupling mixes them, which can brighten a weak or forbidden transition, though not one that parity forbids, and can shrink the spread between polarisations.", "The onsets share the error of HSE06's gap. In our tests on 150 semiconductors to which it gave 1 to 4 eV, HSE06 missed the measured gap by 0.3 eV on average, and was up to about 1 eV too narrow in ionic ones.", "Coordinates of k are in the reciprocal axes of the conventional cell.", "The remaining notes are on the crystal's structure and ground state.", "The gap in r²SCAN+rVV10 is typically 20 to 30% too narrow, by our tests."], "caution": "Some of these results are doubtful; see the notes after them.", "structure": {"cell": {"a": 6.099, "b": 7.841, "c": 8.41}, "sites": [["Rb", "2a", 0, 0, 0], ["Au", "4j", 0, 0.5, 0.174], ["P", "2c", 0, 0, 0.5], ["S", "8k", 0.1832, 0.1613, 0.3565]], "relaxed_in": "r²SCAN+rVV10", "starting_structure": "a calculated one from the Alexandria database"}, "values": {"refractive_index_at_long_wavelengths": 2.35, "electronic_permittivity": 5.53, "refractive_index_at_589_nm": 2.49, "refractive_index_at_589_nm_by_polarisation": {"along a": 2.6, "along b": 2.47, "along c": 2.41}, "birefringence_at_long_wavelengths": 0.181, "birefringence_at_589_nm": 0.19, "abbe_number": null, "onset_of_direct_absorption_at_1_per_μm_eV": 2.91, "onset_above_band_gap_eV": 0.56, "onset_of_direct_absorption_at_10_per_μm_eV": 3.65, "direct_absorption_at_589_nm_per_μm": 0, "efficiency_of_an_ideal_solar_cell_0.5_μm_thick_by_direct_absorption_percent": 7.9}, "ground_state": {"method": "r²SCAN+rVV10", "program": "dft", "energy_above_hull_meV_per_atom": 44, "magnetic_order": "none"}, "notes_on_the_results": {"notes": ["Every transition is moved up by 0.65 eV, which makes the least direct gap 2.46 eV, as in HSE06. The band gap in HSE06 is 2.35 eV, and without phonons nothing is absorbed between the two.", "The transition across r²SCAN+rVV10's least direct gap, at a point near k = (0.17, 0, 1), is weak: its Kane energy 2|p|²/m is 0.39 eV, as a mean over polarisations (0.00 along a, 1.1 along b and 0.09 along c). The first transition at that point whose mean Kane energy is 1 eV or more lies 1.32 eV higher.", "Direct absorption that is under 1 per μm, but can still matter in a thick piece, begins at the least direct gap of 2.46 eV.", "Some polarisation reaches 1 per μm at 2.48 eV, and at 3.35 eV all of them do, a spread of 0.87 eV. By axis, it is first reached at 3.35 eV along a, 2.48 eV along b and 3.06 eV along c.", "Up to 9 eV, the mean ε₂, smoothed by 0.1 eV, has a peak of 8.5 at 5.5 eV.", "The mean index rises by 0.1343 from 656 to 486 nm, for an Abbe number of 11.1, which doesn't count, since the crystal absorbs at or near those wavelengths.", "Sunlight (AM1.5G) offers 8.2 mA/cm² above the band gap of 2.35 eV, of which a film 500 nm thick on a mirror, with no reflection at its front, absorbs 4.3 by direct transitions. With only the radiative loss of a perfect absorber with that gap, a film's efficiency would be 7.9%.", "Spin–orbit coupling, which is left out, narrows the least direct gap by 0.14 eV, and may move the onsets by as much."]}, "run_times": {"this_property": ["HSE06 single point with band energies (8 atoms, 45 k-points, bands at 5 k-points): 23 s on 16 vCPUs (Intel Xeon).", "r²SCAN+rVV10 single point with independent-particle optics (8 atoms, 96 k-points, 48-point k-mesh for the optics, 76 bands, k·p interpolation between the k-points): 45 s on 4 vCPUs (Intel Xeon).", "r²SCAN+rVV10 single point with independent-particle optics (8 atoms, 96 k-points, 1 k-point for the optics, 15 empty bands): 38 s on 4 vCPUs (Intel Xeon).", "Together these used 12 vCPU-minutes."]}}